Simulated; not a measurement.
{"formula": "MgCu4Sb2", "space_group": "P4_2/mnm", "property": "optical response and colour of a metal", "method": {"name": "r²SCAN", "program": "dft", "known_error": "In our tests on 21 metals, its reflectance near 633 nm missed the measured one by 4 percentage points in the median, but by 19 to 28 in copper, TiN and AuAl₂, and in an earlier test by 38 in VN."}, "notes": ["The spectrum is that of independent particles, without local fields or spin–orbit coupling. The free electrons' damping isn't calculated, but taken as 0.1 eV. The transitions between bands are smeared by 0.1 eV, and their lifetimes, which would smooth peaks and dips, are left out.", "A reflectance is a flat surface's at normal incidence, and the colour is that of its mirror reflection in daylight. They and ε are means over polarisations. The film is free-standing and has that mean ε, and the sunlight is AM1.5G. The sphere is far smaller than the wavelength, and a value for a range is a mean over photon energy. The dip is the lowest clear local minimum from 390 to 750 nm, and its place is only rough.", "r²SCAN puts the filled d bands of Cu too high, so any transitions from them begin too low, in a true metal by some tenths of an eV.", "The lowest plasmon is taken as the first energy at which ε₁ rises through zero with an ε₂ under 2, or under 5 if that zero is sharp. The strongest peak of energy loss can lie far higher. Over 8 eV ε₁ often grazes zero, so the plasmon can be many eV wide, and another zero could have counted. Its energy hasn't been tested against measurement."], "caution": "The crystal's structure or ground state is in some doubt; see the notes after the results.", "values": {"unscreened_plasma_energy_of_free_electrons_eV": 3.72, "least_unscreened_plasma_energy_over_polarisations_eV": 3.07, "polarisation_of_plasmon_and_onset": "along c", "lowest_plasmon_eV": 15.09, "interband_onset_eV": null, "reflectance_percent": {"450 nm": 51, "550 nm": 58, "633 nm": 57, "650 nm": 58}, "permittivity_at_633_nm": {"ε1": 1.7, "ε2": 27}, "dip_in_reflectance": {"wavelength_nm": 440, "reflectance_percent": 51}, "interband_ε2": {"0.5 eV": 32, "0.75 eV": 19, "1 eV": 18, "1.25 eV": 21, "1.5 eV": 33, "2 eV": 27, "3 eV": 16, "5 eV": 7.1}, "colour_CIELAB": {"L*": 81, "a*": -3, "b*": 5, "C*": 6}, "sunlight_absorbed_by_an_opaque_piece_percent": 43, "daylight_through_a_10_nm_film_percent": 18, "width_of_hyperbolic_range_eV": 0.0, "absorption_of_a_small_sphere_in_water_um2_per_um3": {"400 to 700 nm": 13, "700 to 1350 nm": 4.0}, "mean_interband_ε2_from_800_to_2500_nm": 23}, "structure": {"cell": {"a": 7.602, "c": 4.247}, "sites": [["Mg", "2a", 0, 0, 0], ["Cu", "8i", 0.0587, 0.6483, 0], ["Sb", "4f", 0.2865, 0.2865, 0]], "relaxed_in": "r²SCAN", "starting_structure": "a guess, made by putting other elements into a known structure and scaling its cell"}, "ground_state": {"method": "r²SCAN", "program": "dft", "energy_above_hull_meV_per_atom": 121, "magnetic_order": "none"}, "notes_on_the_results": {"notes": ["The free electrons' plasma energy is 3.72 eV (3.1 across c and 4.8 along c). The plasmon is given for light polarised along c, where the crystal conducts best. That polarisation's ε₁ first rises through zero at 1.06 eV, but with an ε₂ of 17 that is too damped to count as a plasmon. The lowest zero that is sharp, or has little loss, is the plasmon at 15.09 eV.", "Up to 8 eV, the mean ε₂ of the transitions between bands has a local peak of 34 at 1.6 eV. For light polarised along c, the ε₂ of the transitions between bands is already over 1 at 0.3 eV, the lowest energy that is looked at, so no onset is given. A clear window, in which it stays under 1 just above the plasmon, is looked for only where the plasmon lies under 5 eV.", "At 633 nm, by axis, ε is 3.0 + 31i across c and −0.80 + 20i along c. Depending on the polarisation, it reflects 59% across c and 54% along c, a contrast of 5 points.", "The absorption of a small sphere of it in water has no strong, clear peak between 0.5 and 5 eV, but rises to 70 μm² per μm³ by 5 eV. The sphere's plasmon needs ε₁ near −3.5 and a small ε₂.", "From 2.63 eV to 3.18 eV, ε₁ is negative for one polarisation and positive for another, and that is the widest of several such stretches. But to count as hyperbolic it has to be larger in size than ε₂ in both, and no such range is 0.05 eV wide. Within that stretch it comes nearest at 2.80 eV, where ε is −2.2 + 16i across c and 1.8 + 16i along c.", "The remaining notes are on the crystal's structure and ground state.", "The crystal's relaxation moved far from the starting structure."]}, "run_times": {"this_property": ["r²SCAN single point with independent-particle optics (14 atoms, 224 k-points, 112-point k-mesh for the optics, 191 bands, k·p interpolation between the k-points): 91 s on 4 vCPUs (AMD EPYC)."]}}